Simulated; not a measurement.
{"material": "amorphous Sn₇₈Zn₁₇Hf₅ oxide", "family": "amorphous oxide semiconductors", "design": {"base": "Sn", "second": "Hf", "second_percent": 5, "third": "Zn", "third_percent": 17, "fourth": null, "fourth_percent": 0}, "nominal_atomic_percent": {"Hf": 1.77, "O": 64.66, "Sn": 27.56, "Zn": 6.01}, "method": "One cell of this glass, which learned potentials quenched from the melt and DFT then relaxed. One cell's values scatter about the glass's. Springs kept the hot anions from pairing. So fast a quench leaves more disorder than a real glass has, and the composition may really crystallise or unmix. VASP then calculated the cells in r²SCAN+rVV10 at one k-point, without spin. A cell counts as relaxed if no force is over 0.15 eV/Å. A learned potential proposes how the ions follow a strain or a field, and directions in which it slides are pinned. That can leave one cell's modulus a fifth too high. The moduli are Voigt's averages, an upper bound. Neighbours are counted within 1.32 times the cation's usual distance to its three nearest anions, and their means are over the cations. The mean bond length averages each kind of bond's median. The formation energy is from the elements' crystals and molecules, whose runs had their own cutoff and k-meshes, with no correction. The electrons' responses are plain r²SCAN's. ε∞ is from our DFT code, by perturbation theory on a 3×3×3 mesh, with the cells as VASP had relaxed them. The ions' part of κ is VASP's, with Born charges from a finite field at one k-point. The spectrum is VASP's, of independent electrons on a 3×3×3 mesh, with the empty bands raised by HSE06's shift. Tauc's line is fitted where α is 30,000 to 200,000 per cm, and no gap is given where it ends well below the cells' lowest transitions. The index is at 633 nm, from our DFT code's ε∞, with that spectrum's dispersion.", "check_against_measurements": {"summary": "Against measurements on dense films and bulk glasses of oxides and oxynitrides, this method's mean error, and its root-mean-square error in a change, were: density 1% low and 5% (45 cases); Young's modulus 18% low and 21% (29 cases); index 1% high and 3% (34 cases); dielectric constant κ 3% low and 37% (76 cases); Tauc gap 13% low and 23% (31 cases, and 1 with no value). Over amorphous materials of all sorts, they were 1% high and 2% for 50 bond lengths, and 1% high and 13% for 53 coordination numbers. No formation energy or thermal conductivity was compared. Those cases had ε∞ from VASP's finite field at one k-point, so the index and κ with our DFT code's ε∞ haven't been compared with measurements.", "properties": {"density": {"bar": "met", "least_change_taken_as_resolved": "12%"}, "Young's modulus": {"bar": "missed, with an error in a change of 21% (23% among films), against a bar of 11% and 64% for predicting no change", "least_change_taken_as_resolved": "26%"}, "refractive index": {"bar": "missed, with an error in a change of 4.1% among films, against a bar of 3.5% and 19% for predicting no change", "least_change_taken_as_resolved": "7%"}, "dielectric constant κ": {"bar": "missed, with an error in a change of 37% (45% among films), against a bar of 15% and 90% for predicting no change", "least_change_taken_as_resolved": "57%"}, "mean bond length": {"bar": "missed, with an error in a change of 2.7% among films, against a bar of 2% and 22% for predicting no change", "least_change_taken_as_resolved": "4%"}, "mean coordination number": {"bar": "missed, with an error in a change of 13% (15% among films), against a bar of 10% and 69% for predicting no change", "least_change_taken_as_resolved": "17%"}}}, "atoms_in_the_cell": {"Hf": 1, "O": 64, "Sn": 28, "Zn": 6}, "density_g_per_cm3": 6.616, "youngs_modulus_gpa": 106.786, "mean_coordination": 5.657, "mean_bond_length_angstrom": 2.058, "formation_energy_ev_per_atom": -1.77, "static_dielectric_constant": 18.34, "refractive_index": 2.154, "bulk_modulus_gpa": 113.248, "shear_modulus_gpa": 39.761, "electronic_dielectric_constant": 4.396, "hse06_gap_between_levels_at_gamma_ev": 2.276, "failures": [], "structure_from_the_learned_potential": {"cubic_cell_side_angstrom": 10.743, "positions_angstrom": {"Hf": [[9.099, 9.139, 3.105]], "O": [[6.36, 7.734, 4.534], [9.449, 0.566, 9.288], [0.771, 5.009, 3.479], [9.042, 8.347, 5.267], [4.907, 9.389, 2.911], [8.925, 2.797, 7.689], [9.744, 8.112, 10.5], [7.963, 2.142, 5.349], [4.651, 7.746, 0.802], [2.882, 1.376, 5.727], [10.725, 4.497, 9.391], [7.666, 10.228, 4.144], [2.919, 1.213, 0.306], [2.755, 6.954, 2.926], [10.612, 2.407, 4.087], [7.624, 10.256, 7.303], [8.448, 6.84, 2.974], [3.756, 7.11, 5.364], [3.184, 2.708, 8.084], [1.894, 1.294, 2.99], [1.916, 6.276, 8.6], [10.669, 0.353, 6.535], [7.775, 9.082, 1.534], [9.567, 6.546, 8.148], [7.537, 1.533, 2.454], [0.817, 10.164, 10.345], [3.315, 4.617, 10.074], [5.245, 6.545, 8.958], [7.085, 4.058, 3.617], [5.071, 2.214, 4.238], [7.258, 8.503, 9.605], [3.133, 3.768, 2.13], [0.611, 6.231, 0.775], [8.125, 2.938, 10.652], [10.634, 10.072, 4.179], [2.503, 10.589, 8.079], [5.214, 0.771, 1.706], [5.39, 10.251, 5.294], [6.99, 7.362, 7.054], [9.206, 4.163, 2.141], [10.732, 7.833, 2.812], [5.492, 5.903, 2.981], [4.789, 8.696, 7.378], [5.145, 2.355, 9.924], [1.1, 4.22, 6.693], [2.075, 9.659, 5.417], [7.09, 0.193, 10.256], [0.297, 8.825, 7.906], [2.197, 7.979, 10.458], [8.784, 4.98, 5.56], [5.784, 3.591, 1.343], [0.397, 2.474, 1.035], [2.289, 9.703, 1.869], [3.941, 4.912, 7.327], [4.987, 0.524, 7.749], [3.437, 4.279, 4.635], [7.559, 6.159, 0.108], [6.113, 5.189, 5.763], [0.848, 2.08, 8.954], [4.506, 10.033, 9.952], [5.709, 2.826, 7.061], [7.097, 4.739, 8.374], [9.919, 10.479, 1.655], [0.691, 6.872, 5.664]], "Sn": [[0.386, 7.306, 9.398], [3.965, 3.091, 6.149], [4.157, 9.862, 1.117], [4.533, 7.564, 3.57], [3.601, 6.627, 10.021], [3.728, 10.23, 6.456], [7.42, 3.711, 6.627], [5.002, 6.61, 6.875], [6.589, 1.81, 0.579], [0.568, 0.083, 8.499], [9.77, 2.727, 9.549], [8.662, 2.769, 3.577], [1.122, 0.793, 4.817], [1.076, 0.567, 1.168], [8.849, 9.881, 10.685], [0.196, 8.831, 5.858], [10.377, 5.487, 6.641], [3.669, 1.068, 9.181], [7.254, 5.936, 4.288], [5.987, 0.511, 3.61], [4.917, 3.934, 3.185], [1.574, 7.849, 1.632], [6.123, 9.876, 8.678], [10.12, 5.922, 2.33], [1.819, 4.13, 8.604], [1.27, 3.239, 2.694], [7.592, 6.607, 8.881], [7.174, 9.062, 5.789]], "Zn": [[2.213, 5.904, 4.695], [7.563, 4.512, 0.992], [8.79, 1.039, 6.807], [5.215, 4.0, 8.702], [3.802, 3.096, 0.509], [6.646, 7.708, 0.8]]}}, "structure_relaxed_by_dft": {"cubic_cell_side_angstrom": 10.728, "positions_angstrom": {"Hf": [[9.081, 9.125, 3.104]], "O": [[6.354, 7.727, 4.514], [9.421, 0.565, 9.246], [0.761, 5.007, 3.478], [9.033, 8.333, 5.25], [4.882, 9.392, 2.904], [8.953, 2.83, 7.676], [9.718, 8.09, 10.475], [7.954, 2.13, 5.357], [4.635, 7.743, 0.809], [2.872, 1.36, 5.714], [0.028, 4.513, 9.339], [7.655, 10.216, 4.146], [2.915, 1.162, 0.325], [2.752, 6.934, 2.912], [10.594, 2.407, 4.09], [7.612, 10.239, 7.297], [8.432, 6.836, 2.973], [3.75, 7.112, 5.352], [3.18, 2.689, 8.059], [1.891, 1.295, 2.99], [1.943, 6.294, 8.57], [10.65, 0.362, 6.519], [7.768, 9.074, 1.533], [9.549, 6.533, 8.127], [7.536, 1.525, 2.453], [0.787, 10.141, 10.332], [3.324, 4.628, 10.073], [5.249, 6.524, 8.95], [7.06, 4.04, 3.639], [5.063, 2.205, 4.239], [7.244, 8.498, 9.591], [3.128, 3.76, 2.123], [0.604, 6.214, 0.765], [8.134, 2.936, 10.631], [10.62, 10.06, 4.158], [2.492, 10.548, 8.072], [5.206, 0.794, 1.717], [5.373, 10.217, 5.289], [6.974, 7.354, 7.038], [9.181, 4.161, 2.149], [10.714, 7.824, 2.813], [5.48, 5.891, 2.975], [4.755, 8.665, 7.395], [5.128, 2.339, 9.914], [1.116, 4.2, 6.653], [2.065, 9.625, 5.4], [7.076, 0.198, 10.244], [0.29, 8.808, 7.886], [2.187, 7.98, 10.438], [8.771, 4.968, 5.533], [5.787, 3.594, 1.337], [0.395, 2.482, 1.027], [2.265, 9.689, 1.883], [3.917, 4.894, 7.319], [4.969, 0.523, 7.727], [3.432, 4.26, 4.626], [7.556, 6.162, 0.111], [6.093, 5.186, 5.76], [0.872, 2.064, 8.956], [4.504, 10.015, 9.942], [5.714, 2.814, 7.058], [7.093, 4.737, 8.363], [9.893, 10.475, 1.653], [0.684, 6.843, 5.658]], "Sn": [[0.386, 7.296, 9.373], [3.977, 3.061, 6.129], [4.122, 9.897, 1.122], [4.526, 7.56, 3.553], [3.611, 6.64, 10.02], [3.711, 10.187, 6.446], [7.415, 3.709, 6.622], [4.984, 6.596, 6.867], [6.59, 1.813, 0.579], [0.557, 0.08, 8.481], [9.791, 2.744, 9.541], [8.643, 2.763, 3.583], [1.11, 0.794, 4.813], [1.054, 0.56, 1.174], [8.836, 9.866, 10.66], [0.198, 8.802, 5.839], [10.358, 5.45, 6.633], [3.649, 1.059, 9.165], [7.239, 5.927, 4.281], [5.981, 0.508, 3.615], [4.91, 3.927, 3.177], [1.568, 7.831, 1.63], [6.11, 9.869, 8.666], [10.098, 5.917, 2.322], [1.876, 4.165, 8.551], [1.269, 3.242, 2.692], [7.581, 6.607, 8.869], [7.167, 9.043, 5.783]], "Zn": [[2.214, 5.89, 4.7], [7.551, 4.514, 0.982], [8.777, 1.042, 6.829], [5.217, 3.988, 8.707], [3.799, 3.088, 0.505], [6.628, 7.706, 0.807]]}}, "run_times": ["r²SCAN response to a field in our DFT code, 4 runs (99 to 102 atoms): 32 to 38 s each on one H100."]}